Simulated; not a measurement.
{"formula": "SrSnS2", "space_group": "P4/mmm", "property": "Bader charges", "method": {"name": "r²SCAN+rVV10, with Bader's analysis of the density", "program": "our DFT code", "known_error": "In our tests on over 100 crystals, our DFT code's and VASP's mean charges of an element differed by 0.01 e in the median, and by about 0.3 e at most, in perchlorates, where our DFT code's match a calculation with all the electrons."}, "notes": ["Sites are numbered by element in the order of the structure's list, and are given only where an element's atoms differ by 0.05 e or more.", "A Bader charge is not an oxidation state: in a salt it's usually smaller, and in an alloy it also counts how the atoms share the space.", "Our own script averages the atoms' charges, and gives any maximum of the density on a bond between two like atoms of a non-metal or metalloid to those atoms.", "The values leave out spin–orbit coupling."], "caution": "The crystal's structure or ground state is in some doubt; see the notes after the results.", "structure": {"cell": {"a": 4.177, "c": 5.902}, "sites": [["Sr", "1a", 0, 0, 0], ["Sn", "1d", 0.5, 0.5, 0.5], ["S", "1b", 0, 0, 0.5], ["S", "1c", 0.5, 0.5, 0]], "relaxed_in": "r²SCAN+rVV10", "starting_structure": "a calculated one from the Open Quantum Materials Database"}, "values": {"mean_charges_e": {"Sr": 1.52, "Sn": 1.01, "S": -1.26}, "charges_of_unlike_sites_e": {"S1": -1.19, "S2": -1.34}, "mean_basin_volumes_Å3": {"Sr": 18.2, "Sn": 23.6, "S": 30.6}}, "ground_state": {"method": "r²SCAN+rVV10", "program": "our DFT code", "energy_above_hull_meV_per_atom": 51, "magnetic_order": "none"}, "notes_on_the_results": {"notes": ["The remaining notes are on the crystal's structure and ground state.", "The crystal lies 51 meV per atom above another structure of this formula, one built by analogy with a form of BaSnS₂, in space group P2_1/c.", "In r²SCAN+rVV10, a gap as narrow as this crystal's is often half the real one, or less."]}, "run_times": {"this_property": ["Our DFT code, r²SCAN+rVV10 single point with Bader charges (4 atoms, 392 k-points): 7 s on 4 vCPUs (AMD EPYC)."]}}